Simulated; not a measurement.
{"formula": "CuC3N2H4Cl3", "space_group": "P-1", "property": "relaxed structure and formation energy", "method": {"name": "r²SCAN+rVV10", "program": "dft", "known_error": "On molecular and organic crystals with hydrogen in our tests, none with a Hubbard U, it put 14 formation energies 0.1 eV per atom below their measured enthalpies, and made volumes 5% too small, on average. Its competing phases and elements may have used any of our builds. Put on one zero, their energies agreed within 0.13 meV per atom in nine of ten, but about one magnetic run in fifty ended in another state."}, "notes": ["The hull is built from a list of measured and predicted phases of these elements, in the same method. Most of those were relaxed by a learned potential and then loosely by DFT, which in a few left the potential's cell as it was.", "In our tests the cohesive energies of 22 transition metals missed by 0.4 eV per atom on average, and a compound carries its elements' errors in proportion.", "The formation energy leaves out zero-point energy, which matters with so much hydrogen, and in our tests those of compounds rich in N–H bonds lay 0.06 to 0.19 eV per atom below their measured enthalpies.", "An organic compound can lie far above the hull and still keep, since its bonds change only over high barriers.", "A label such as C1 counts that element's sites, in the structure's order.", "The formation energy is relative to fcc Cu, graphite, N₂ molecules, H₂ molecules and Cl₂ molecules.", "Our list of phases has no other structure of this formula, so none was compared.", "r²SCAN binds monovalent Cu in halides too weakly against divalent Cu and the metal, by 0.3 to 0.5 eV for each Cu atom in our tests against measurement. So it makes the real CuCl, CuBr and CuI unstable, and halides with less Cu too stable.", "Without a U, the gap in r²SCAN+rVV10 of a compound with moments on an open d shell can be several times too narrow.", "r²SCAN+rVV10 can choose the wrong magnetic order, or give one to a crystal that really has none."], "structure": {"cell": {"a": 3.779, "b": 9.146, "c": 10.671, "alpha": 113.25, "beta": 95.5, "gamma": 100.26}, "sites": [["Cu", "2i", 0.1837, 0.1029, 0.4054], ["C", "2i", 0.0055, 0.52, 0.1865], ["C", "2i", 0.0733, 0.5393, 0.9579], ["C", "2i", 0.3232, 0.6907, 0.0035], ["N", "2i", 0.1862, 0.5902, 0.778], ["N", "2i", 0.3834, 0.7169, 0.8924], ["H", "2i", 0.1814, 0.6317, 0.265], ["H", "2i", 0.1939, 0.5943, 0.6829], ["H", "2i", 0.4588, 0.7801, 0.1059], ["H", "2i", 0.55, 0.8139, 0.8829], ["Cl", "2i", 0.0783, 0.0404, 0.1771], ["Cl", "2i", 0.2688, 0.1238, 0.6308], ["Cl", "2i", 0.3103, 0.6927, 0.5372]], "relaxed_in": "r²SCAN+rVV10", "before_relaxation": {"source": "a measured one from the Crystallography Open Database", "space_group": "P-1", "cell": {"a": 3.878, "b": 9.271, "c": 10.716, "alpha": 112.27, "beta": 95.9, "gamma": 101.7}, "sites": [["Cu", "2i", 0.1891, 0.1004, 0.405], ["C", "2i", 0.0033, 0.52, 0.1852], ["C", "2i", 0.0727, 0.5395, 0.957], ["C", "2i", 0.3149, 0.6898, 0.0004], ["N", "2i", 0.183, 0.5884, 0.7777], ["N", "2i", 0.3744, 0.7151, 0.8898], ["H", "2i", 0.149, 0.612, 0.243], ["H", "2i", 0.186, 0.598, 0.689], ["H", "2i", 0.432, 0.769, 0.086], ["H", "2i", 0.491, 0.798, 0.886], ["Cl", "2i", 0.084, 0.041, 0.1788], ["Cl", "2i", 0.2742, 0.1218, 0.6299], ["Cl", "2i", 0.3095, 0.6955, 0.5391]]}}, "values": {"formation_energy_eV_per_atom": -0.335, "energy_above_hull_meV_per_atom": 180, "cohesive_energy_eV_per_atom": 4.19, "band_gap_eV": 1.27, "gap_is_direct": false, "least_direct_gap_eV": 1.33, "density_g_per_cm3": 2.41, "volume_Å3_per_atom": 12.61, "magnetic_order": "antiferromagnetic", "kind_of_order_is_decided_in_this_method": true, "net_moment_μB_per_formula_unit": 0.0, "dimensions_of_bonding": 1, "is_polar": false, "nearest_neighbours_Å": {"N–H": 1.03, "C–H": 1.08, "C–C": 1.4, "H–Cl": 2.08, "Cu–Cl": 2.25}, "neighbours": {"Cu": "6 Cl (4 at 2.25 to 2.32 and 2 at 2.81 to 3.13 Å) [CuCl₆ octahedron, uneven bonds, angles 82 to 97°]", "C1 and C3": "1 H at 1.08 Å, 1 N at 1.33 Å and 1 C at 1.40 Å (N–C–C 108°)", "C2": "3 C (2 at 1.40 and 1 at 1.45 Å)", "N1 and N2": "1 H at 1.03 to 1.04 Å, 1 C at 1.33 Å and 1 N at 1.34 Å (C–N–N 109°)", "H1 and H3": "1 C at 1.08 Å", "H2 and H4": "1 N at 1.03 to 1.04 Å, facing 1 Cl at 2.08 to 2.13 Å (N–H···Cl 159 to 165°)", "Cl1": "1 H at 2.08 Å (bonded to another atom) and 1 Cu at 2.25 Å", "Cl2": "3 Cu (1 at 2.31, 1 at 2.32 and 1 at 3.13 Å, the nearest two 98° apart)", "Cl3": "1 H at 2.13 Å (bonded to another atom) and 2 Cu at 2.26 and 2.81 Å (Cu–Cl–Cu 96°)"}, "shortest_distances_of_other_pairs_Å": {"Cu–Cu": 3.49}, "lowest_mixture_of_other_formulas": [{"formula": "NH4Cl", "space_group": "P-43m", "share_of_atoms": 0.462, "formation_energy_eV_per_atom": -0.706, "structure_is_from": "the Materials Project"}, {"formula": "CuCl2", "space_group": "C2/m", "share_of_atoms": 0.231, "formation_energy_eV_per_atom": -0.804, "structure_is_from": "the Materials Project"}, {"formula": "C", "share_of_atoms": 0.231}, {"formula": "N2", "space_group": "P4_2/mnm", "share_of_atoms": 0.077, "formation_energy_eV_per_atom": -0.047, "structure_is_from": "the Materials Project"}], "energy_above_that_mixture_meV_per_atom": 180}, "measured": ["Measured at an unlisted temperature: a = 3.878 Å, b = 9.271 Å, c = 10.716 Å, α = 112.27°, β = 95.90° and γ = 101.70° (Boldog et al., Crystal Growth & Design, 2009; COD 4509504). The relaxed volume is 4.2% smaller. In the measured cell, the relaxed fractional coordinates put every atom but H within 0.05 Å of its measured place, and every H within 0.26 Å. A measured place of H is often rough, above all where it was found with X-rays, which hardly see H and put it too near the atom that it is bonded to.", "Measured: volume 13.16 Å³/atom (293 K, diffraction)."], "notes_on_the_results": {"notes": ["DFT reaches this structure both by itself and after a learned potential has taken the relaxation's first steps. No distortion of lower symmetry was looked for, except any that an order of spins or orbitals brings, so the crystal may be unstable against one.", "Through its 6 Cl, Cu shares edges with 4 Cu. That count leaves out C and N.", "The strongest bonds, judged by their lengths, form chains and separate C₆H₈N₄ groups, and the shortest contact between those is H–Cl at 2.08 Å. Between atoms other than H it is N–Cl at 3.10 Å.", "The relaxed crystal is itself among the listed phases, and the Materials Project or the COD lists a sample in its space group.", "The band gap is indirect, from the zone-boundary point k = (0, 0.5, −0.5) to the zone-boundary point k = (0.5, 0, 0). The least direct gap lies at Γ. Here k is in the reciprocal axes of the conventional cell."]}, "run_times": {"relaxation_and_ground_state": ["The learned potential PET-MAD, first guess at the structure, which DFT may not use (26 atoms): 23 s on 4 vCPUs (AMD EPYC).", "r²SCAN+rVV10 single point, 26 runs: from 10 s (26 atoms, 32 k-points, spin-polarised) to 38 s (26 atoms, 160 k-points, spin-polarised) on 16 vCPUs (AMD EPYC), summing to 7.3 min.", "r²SCAN+rVV10 relaxation, 5 runs (26 atoms, spin-polarised): from 23 s (32 k-points, 7 steps) to 56 s (144 k-points, 2 steps) on 16 vCPUs (AMD EPYC), summing to 3.5 min.", "r²SCAN+rVV10 single point with band energies, 2 runs (26 atoms, 144 k-points, spin-polarised): 54 s (bands at 59 k-points) and 74 s (bands at 157 k-points) on 16 vCPUs (AMD EPYC).", "Together these used 3.5 vCPU-hours."]}}